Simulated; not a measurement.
{"formula": "Ti2TaCo3", "space_group": "Imma", "property": "magnetic ordering temperature, exchange couplings and magnons", "method": {"name": "r²SCAN linear response, with a classical Monte Carlo", "program": "The DFT code and UppASD 6.0.2"}, "notes": ["The spins are turned slightly, with all the electrons free to relax, and the energy is mapped on E = −Σ J e·e over pairs of unit vectors, so a positive J favours parallel spins.", "The Curie–Weiss temperature is much rougher than an ordering temperature, and can have the wrong sign where couplings compete.", "A coupling's neighbours are the number of such pairs that an atom of its first site has, on average.", "An element's sites are numbered as they come in the structure.", "The values leave out spin–orbit coupling.", "The remaining notes are on the crystal's structure and ground state.", "r²SCAN puts the magnetic metals Cr, Fe and Co too low in energy beside many of their compounds, so one that has been made can seem unstable, most of all where that element is among its competing phases.", "r²SCAN can give a metal moments that are too large, or that the real one lacks, and can choose the wrong order."], "caution": "Some of these results are doubtful; see the notes after them.", "structure": {"cell": {"a": 4.259, "b": 6.046, "c": 12.79}, "sites": [["Ti", "4e", 0, 0.25, 0.1661], ["Ti", "4e", 0, 0.25, 0.5009], ["Ta", "4e", 0, 0.25, 0.832], ["Co", "4a", 0, 0, 0], ["Co", "8h", 0, 0.0076, 0.3353]], "relaxed_in": "r²SCAN", "starting_structure": "a calculated one from the Alexandria database"}, "values": {"curie_temperature_K": 503, "mean_field_temperature_K": 608, "curie_weiss_temperature_K": 605, "model_keeps_the_order": true, "magnon_bandwidth_meV": 418, "spin_wave_stiffness_meV_Å2": 679, "exchange_stiffness_pJ_per_m": 12, "mean_spins_with_what_they_induce_μB": {"Co1": 1.18, "Co2": 1.28}, "chief_couplings": [{"pair": "Co2–Co2", "distance_Å": 2.93, "neighbours": 1, "J_meV": 24.6}, {"pair": "Co2–Co2", "distance_Å": 3.05, "neighbours": 2, "J_meV": 14.7}, {"pair": "Co2–Co2", "distance_Å": 3.11, "neighbours": 1, "J_meV": 11.1}, {"pair": "Co2–Co2", "distance_Å": 4.36, "neighbours": 2, "J_meV": 6.9}, {"pair": "Co1–Co2", "distance_Å": 3.0, "neighbours": 4, "J_meV": 19.0}, {"pair": "Co1–Co1", "distance_Å": 3.02, "neighbours": 2, "J_meV": 21.3}]}, "ground_state": {"method": "r²SCAN", "program": "dft", "energy_above_hull_meV_per_atom": 11, "magnetic_order": "ferromagnetic"}, "notes_on_the_results": {"notes": ["In this calculation it is a metal. The moments on Ti1 (0.24 μB), Ti2 (0.29 μB) and Ta (0.10 μB) count as induced, and not as spins. Induced moments are by Hirshfeld's partitioning.", "All of one atom's couplings add up to: Co1 +164, Co2 +153 meV. The model fades them out between 12 and 24 Å, and each sum is of the faded ones, though the chief couplings are given whole. Couplings that aren't listed change these sums markedly.", "In the model this order is stable against every small turn, so no spiral, canting or other order lies lower.", "Pairs with the small moments of Co1 carry 58% of the couplings. Such moments change their size as they turn, which the model leaves out, so the temperatures are rough.", "The magnons are from linear spin-wave theory without anisotropy. Their stiffness is the geometric mean of three principal values that run from 550 to 780 meV Å². The higher magnons would be broadened by the electrons' spin flips.", "The response is on a k-mesh of 576 points, with a smearing of 0.1 eV.", "A metal's distant couplings converge slowly. In our test on 142 metals of up to 16 atoms, by the force theorem, a k-mesh 1.5 times as fine, with the couplings faded out by 36 Å, changed the mean-field temperature by a median 1%. It changed those stiffnesses and magnon speeds that we would give as values by a median 3%, and one in ten by over 14%, and it reversed the order's stability against small turns in 9 of the metals."]}, "run_times": {"this_property": ["r²SCAN single point (12 atoms, 120 k-points, spin-polarised, light settings): 19 s on 4 vCPUs (AMD EPYC).", "r²SCAN single point with exchange couplings (12 atoms, 576 k-points, spin-polarised): 9.9 min on 16 vCPUs (Intel Xeon).", "UppASD, classical Heisenberg Monte Carlo temperature scan with the model's ground state and spin waves (6 spins and 6,306 couplings per cell, supercells of some thousands of spins): 7.3 min on 4 vCPUs (AMD EPYC).", "Together these used 3.1 vCPU-hours."]}}